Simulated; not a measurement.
{"formula": "Mo6Fe7", "space_group": "R-3m", "property": "magnetic ground state among collinear orders", "method": {"name": "r²SCAN", "program": "dft", "known_error": "On metals of V to Ni other than oxides and halides in our tests, it told rightly whether a magnet has a net moment or is an antiferromagnet in 82 of 96, made strong magnets' net moments 14% too large on average, and gave moments to 13 of 22 that have no magnetic order. Its competing phases and elements may have used one too. Put on one zero, their energies agreed within 0.13 meV per atom in nine of ten, but about one magnetic run in fifty ended in another state."}, "notes": ["The moments are spins alone, and a site's is that within a sphere whose radius is about 0.4 of its atom's shortest bond.", "A label such as Mo3 counts that element's sites, in the structure's order.", "r²SCAN puts the magnetic metals Cr, Fe and Co too low in energy beside many of their compounds, so one that has been made can seem unstable, most of all where that element is among its competing phases.", "r²SCAN can give a metal moments that are too large, or that the real one lacks, and can choose the wrong order."], "caution": "Some of these results are doubtful; see the notes after them.", "values": {"magnetic_order": "antiferromagnetic", "kind_of_order_is_decided_in_this_method": true, "net_moment_μB_per_formula_unit": 0.0, "site_moments_μB": {"Mo3": [0.08, -0.08], "Fe1": [2.71, -2.71], "Fe2": [2.4, -2.4]}, "list_of_orders": [{"order": "the ground state's order (spins opposed in none of the Fe2–Fe2 pairs at 2.38 Å, none at 2.41 Å, none of the Fe1–Fe2 pairs at 2.42 Å and all of the Fe2–Fe2 pairs at 4.73 Å)", "energy_meV_per_magnetic_atom": -24}, {"order": "parallel spins", "energy_meV_per_magnetic_atom": 0}, {"order": "spins opposed in none of the Fe2–Fe2 pairs at 2.38 Å, none at 2.41 Å, half of the Fe1–Fe2 pairs at 2.42 Å and all of the Fe2–Fe2 pairs at 4.73 Å", "energy_meV_per_magnetic_atom": 6.0}]}, "structure": {"cell": {"a": 4.793, "c": 26.052}, "sites": [["Mo", "6c", 0, 0, 0.1682], ["Mo", "6c", 0, 0, 0.3499], ["Mo", "6c", 0, 0, 0.4537], ["Fe", "3a", 0, 0, 0], ["Fe", "18h", 0.1656, 0.8344, 0.7429]], "relaxed_in": "r²SCAN", "starting_structure": "a calculated one from the Materials Project"}, "ground_state": {"method": "r²SCAN", "program": "dft", "energy_above_hull_meV_per_atom": 129}, "notes_on_the_results": {"notes": ["By their coarse meshes of k-points, the list's energies can be several meV off.", "Spins are parallel out to 4.21 Å, and opposed in all of the Fe2–Fe2 pairs at 4.71 Å and in none of the Fe1–Fe1 pairs at 4.79 Å. The spins form (001) layers 2.0 to 4.7 Å apart, three up and three down.", "This is the lowest state found from 24 collinear starts. The list's distances and energies, per Fe, are from rougher runs with fewer k-points, on the structure relaxed from parallel spins. With the two compared states relaxed and with the full k-points, this state lies 25 meV per Fe below parallel spins. The list leaves out further states, from +27 up."]}}